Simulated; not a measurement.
{"material": "amorphous SiO₂/largely crystalline HfO₂ with an oxide layer of 75% Zr and 25% Al", "family": "dipole layers between amorphous silica and largely crystalline hafnia", "design": {"dopant": "Zr", "codopant": "Al", "share": 25}, "added_cations_1e14_per_cm2": {"Al": 1.81, "Zr": 5.44}, "method": "Learned potentials made this structure. NEP89 quenched the two films, and PET-MAD relaxed them, and then, with every mass set to 25 u, melted the middle of the stack at 5000 K, held it at 3200 K for 4.5 ps, cooled it to 1400 K in 9 ps and then to 100 K, and relaxed it. r²SCAN at 500 eV (PAW, Γ point, dipole correction) then relaxed it for up to 12 steps, towards 0.12 eV/Å. Atoms tagged 0 stayed where the potentials put them, and those tagged 2 moved as one body. The undoped stacks' and crystalline oxides' values were calculated beforehand in the DFT code, with the same PAW files. A threshold shift is the vacuum step of a blank, which is the same stack with a layer of HfO₂, less this stack's.", "check_against_measurements": "This method missed its check: for six elements, differences between mean shifts were 0.32 V off, where 0.25 was allowed and predicting no change gives 0.44. That supports a large change's direction, and not its size. The other quantities are unchecked. Measured with Al alone, in other stacks: +40 mV for each 10¹⁴/cm² (Suarez-Segovia et al., IEEE Electron Device Letters), and +0.12 V for 0.56 nm of its oxide (Zheng et al., IEEE Transactions on Electron Devices, 2022). No measured shift was compared for Zr.", "limits": "There is no silicon channel, gate metal or fixed charge, and the layer was put at the interface by hand. The potentials have no explicit long-range electrostatics. PET-MAD's energies favour large dipoles more than r²SCAN's do, so it probably exaggerates differences between layers. The slab's free faces can set its gap. The melt's height is fixed by an assumed volume for each oxide, which the added thickness mostly repeats.", "note": "This is one small glass. Its step scatters from glass to glass by 0.6 to 1.2 V, depending on the layer, so only the mean of many is a prediction. A state's shares are as the DFT code divides it among the atoms, and another division would give other shares.", "zero_of_the_shifts": "The blank only adds HfO₂ to HfO₂, which should shift nothing, yet its vacuum step lies 0.26 ± 0.05 V from that of the stack with no layer, for an unknown cause. So the zero of these shifts is unsure by about that much, and those from the blank were mostly more negative than the measured ones. This layer's mean shift is negative from the blank and positive from the stack with no layer, so the calculation doesn't show which way it moves a threshold.", "threshold_shift_of_all_cells_V": {"mean": -0.049, "standard_error": 0.066, "cells": 128, "mean_from_the_stack_with_no_layer": 0.216}, "r2SCAN": {"vacuum_step_hafnia_less_silica_eV": -1.628, "slab_gap_eV": 4.461, "highest_filled_state_shares": {"Si": 0.01, "O": 0.95, "Hf": 0.01, "Al": 0.01, "Zr": 0.02}, "lowest_empty_state_shares": {"Si": 0.0, "O": 0.4, "Hf": 0.6, "Al": 0.0, "Zr": 0.01}, "threshold_shift_V": -0.454, "largest_force_left_eV_per_angstrom": 0.105, "dopants": {"Al": {"effective_coordination_number": 3.93, "oxygen_bond_angstrom": 1.77, "share_of_its_oxygens_on_Si": 0.62, "share_of_its_oxygens_on_Hf": 0.5}, "Zr": {"effective_coordination_number": 5.18, "oxygen_bond_angstrom": 2.076, "share_of_its_oxygens_on_Si": 0.41, "share_of_its_oxygens_on_Hf": 0.59}}, "Si_O_Si_bridges": 40, "oxygens_on_one_Si": 16, "O_O_bonds": 0}, "structure_from_the_learned_potentials": {"cell_angstrom": [10.5, 10.5, 29.0], "elements": "Si Si Si O O Si O Si O O O O O Si O Si O Si O O O Si O O Si O O O O O Si Si Si O Si Si O Si O O O O Si O Si O O O O O Si Si O O O Si Si O O O Si O O Si O O O O O O O O Hf O O O Hf O O O O O O O O O O O Hf Hf O O O O Hf O Hf Hf Hf Hf Hf O O O O Hf O Hf O Hf Hf O O O O Hf O O Hf O Hf Hf Hf O O Hf Hf O Hf Hf O O O O Hf O O O O O O O O O O Al O O Zr Zr Zr O O O O O O O O O O Zr Al O O Zr Zr", "tags": "10000010011110101010001000001111110011000001101000111111111011110110100012221221221222211111122111212121121212221121112221122111221221211122122111111111111111111111111", "positions_angstrom": [[4.451, 7.798, 11.336], [4.351, 6.326, 8.784], [2.448, 8.462, 7.935], [2.838, 4.144, 6.095], [7.627, 9.33, 5.237], [5.653, 1.527, 7.684], [5.29, 0.593, 8.942], [7.677, 0.293, 5.932], [6.146, 0.677, 6.365], [10.349, 5.885, 12.83], [8.477, 7.99, 12.32], [4.231, 9.267, 10.686], [2.461, 9.512, 17.884], [7.079, 5.138, 6.037], [9.493, 10.354, 11.892], [1.261, 4.443, 6.345], [1.57, 3.271, 10.153], [0.442, 7.311, 6.286], [0.839, 0.75, 17.445], [1.574, 8.473, 6.552], [0.241, 3.421, 5.544], [9.214, 2.897, 5.86], [7.543, 5.508, 12.115], [8.537, 1.519, 5.201], [8.112, 7.9, 5.867], [5.745, 7.101, 8.626], [7.882, 7.853, 7.488], [10.353, 6.924, 7.736], [9.617, 3.869, 10.119], [0.766, 0.553, 10.003], [0.173, 7.457, 9.265], [9.84, 10.322, 10.315], [7.488, 7.005, 11.512], [0.448, 5.996, 10.013], [7.291, 6.694, 8.477], [4.309, 4.074, 6.773], [5.494, 10.159, 15.311], [9.082, 9.332, 13.077], [3.362, 9.729, 8.283], [4.557, 2.524, 7.086], [8.149, 4.062, 5.476], [8.451, 0.153, 7.349], [8.473, 1.536, 8.218], [9.76, 8.743, 9.807], [3.993, 10.422, 9.595], [7.405, 5.312, 7.629], [1.569, 8.258, 9.264], [3.285, 7.091, 7.849], [7.002, 2.208, 8.288], [9.685, 7.836, 5.433], [4.54, 0.902, 15.034], [1.733, 1.707, 10.61], [7.977, 6.74, 9.938], [3.733, 7.762, 12.767], [9.415, 3.252, 13.458], [9.509, 3.621, 15.022], [2.115, 1.579, 13.679], [8.833, 0.92, 9.665], [1.517, 1.668, 12.213], [4.376, 4.826, 8.208], [3.534, 7.446, 14.346], [6.034, 7.643, 11.554], [3.953, 6.571, 10.355], [0.52, 4.384, 9.505], [0.984, 4.418, 7.964], [3.203, 1.179, 10.227], [3.605, 0.943, 13.688], [9.368, 2.627, 7.458], [1.262, 0.774, 14.811], [7.318, 6.586, 5.303], [1.026, 5.926, 5.707], [5.529, 4.662, 5.848], [0.997, 9.905, 19.57], [3.766, 6.38, 21.977], [6.253, 1.134, 23.736], [3.766, 9.88, 21.978], [6.595, 2.823, 19.672], [6.295, 6.381, 21.779], [1.048, 6.376, 21.8], [5.183, 4.612, 19.839], [6.252, 4.632, 23.733], [3.453, 1.127, 23.797], [5.205, 1.145, 20.168], [8.692, 8.128, 23.799], [1.007, 4.627, 23.756], [6.253, 8.137, 23.729], [9.022, 2.874, 21.984], [7.707, 1.009, 19.473], [6.578, 9.863, 19.723], [3.85, 8.143, 18.616], [4.944, 7.035, 15.059], [10.456, 4.611, 20.232], [2.776, 6.487, 18.097], [6.294, 9.888, 21.775], [2.304, 6.378, 23.38], [0.122, 4.866, 15.278], [1.338, 6.418, 19.688], [9.22, 4.653, 18.65], [10.14, 1.125, 22.279], [9.29, 1.328, 17.931], [7.545, 9.879, 23.364], [2.413, 8.181, 20.02], [1.049, 9.879, 21.798], [2.456, 0.917, 19.87], [2.449, 4.65, 19.753], [2.304, 2.876, 23.379], [3.44, 1.122, 16.301], [10.137, 4.625, 22.282], [5.172, 8.073, 20.203], [7.545, 6.378, 23.366], [2.304, 9.878, 23.38], [9.022, 9.876, 21.982], [10.408, 8.107, 20.044], [9.626, 9.845, 18.365], [6.297, 2.877, 21.776], [1.415, 2.839, 19.764], [7.473, 8.51, 16.736], [7.725, 4.649, 20.034], [7.545, 2.875, 23.365], [3.452, 8.128, 23.796], [4.884, 4.63, 22.26], [3.828, 4.736, 18.069], [6.536, 6.355, 19.638], [1.05, 2.872, 21.797], [3.768, 2.879, 21.98], [9.121, 7.944, 18.021], [1.599, 2.375, 16.472], [10.392, 6.273, 18.236], [4.883, 8.132, 22.258], [4.885, 1.13, 22.259], [2.851, 8.702, 15.13], [1.008, 8.129, 23.756], [8.691, 4.625, 23.797], [5.147, 9.803, 18.286], [10.138, 8.128, 22.282], [5.581, 4.69, 16.673], [8.014, 3.07, 18.09], [7.862, 6.125, 17.925], [1.009, 1.129, 23.756], [8.695, 1.124, 23.798], [8.06, 4.083, 15.564], [9.022, 6.377, 21.987], [3.451, 4.629, 23.794], [10.421, 1.207, 20.066], [2.362, 6.3, 14.391], [7.211, 9.971, 15.675], [2.828, 2.744, 18.23], [0.17, 3.13, 18.172], [6.614, 2.926, 16.359], [9.259, 4.553, 11.984], [6.55, 6.542, 16.165], [5.308, 6.747, 18.033], [8.076, 9.909, 14.161], [5.458, 2.233, 14.958], [2.562, 4.306, 16.478], [8.203, 6.677, 14.977], [7.756, 0.939, 16.586], [7.662, 8.151, 19.566], [10.052, 2.409, 15.938], [2.033, 3.077, 14.374], [5.417, 2.456, 18.039], [10.059, 6.91, 14.528], [1.907, 4.765, 14.942], [10.434, 8.779, 13.828], [0.021, 8.127, 16.373], [1.365, 9.592, 16.029], [3.911, 0.97, 18.451]]}, "structure_after_r2SCAN": {"cell_angstrom": [10.5, 10.5, 29.0], "elements": "Si Si Si O O Si O Si O O O O O Si O Si O Si O O O Si O O Si O O O O O Si Si Si O Si Si O Si O O O O Si O Si O O O O O Si Si O O O Si Si O O O Si O O Si O O O O O O O O Hf O O O Hf O O O O O O O O O O O Hf Hf O O O O Hf O Hf Hf Hf Hf Hf O O O O Hf O Hf O Hf Hf O O O O Hf O O Hf O Hf Hf Hf O O Hf Hf O Hf Hf O O O O Hf O O O O O O O O O O Al O O Zr Zr Zr O O O O O O O O O O Zr Al O O Zr Zr", "tags": "10000010011110101010001000001111110011000001101000111111111011110110100012221221221222211111122111212121121212221121112221122111221221211122122111111111111111111111111", "positions_angstrom": [[4.454, 7.792, 11.34], [4.351, 6.326, 8.784], [2.448, 8.462, 7.935], [2.838, 4.144, 6.095], [7.627, 9.33, 5.237], [5.653, 1.527, 7.684], [5.292, 0.592, 8.952], [7.677, 0.293, 5.932], [6.146, 0.677, 6.365], [10.002, 5.439, 12.518], [8.535, 7.696, 12.374], [4.173, 9.269, 10.713], [2.232, 8.981, 17.77], [7.079, 5.138, 6.037], [9.452, 10.175, 11.869], [1.261, 4.443, 6.345], [1.43, 3.208, 10.178], [0.442, 7.311, 6.286], [0.554, 0.192, 17.118], [1.574, 8.473, 6.552], [0.241, 3.421, 5.544], [9.214, 2.897, 5.86], [7.214, 5.379, 11.966], [8.537, 1.519, 5.201], [8.112, 7.9, 5.867], [5.745, 7.101, 8.626], [7.882, 7.853, 7.488], [10.353, 6.924, 7.736], [9.494, 3.878, 9.933], [0.706, 0.476, 9.906], [0.187, 7.422, 9.261], [9.792, 10.251, 10.277], [7.411, 6.9, 11.481], [0.489, 5.979, 9.989], [7.291, 6.694, 8.477], [4.309, 4.074, 6.773], [5.372, 9.605, 15.132], [9.095, 9.128, 13.045], [3.362, 9.729, 8.283], [4.557, 2.524, 7.086], [8.149, 4.062, 5.476], [8.451, 0.153, 7.349], [8.473, 1.536, 8.218], [9.725, 8.683, 9.773], [3.984, 10.418, 9.594], [7.405, 5.312, 7.629], [1.564, 8.258, 9.262], [3.285, 7.091, 7.849], [7.002, 2.208, 8.288], [9.685, 7.836, 5.433], [4.447, 0.384, 14.896], [1.657, 1.633, 10.537], [7.974, 6.701, 9.935], [3.728, 7.604, 12.756], [8.947, 2.955, 13.335], [9.309, 3.342, 14.859], [2.06, 1.194, 13.556], [8.785, 0.895, 9.684], [1.438, 1.436, 12.122], [4.376, 4.826, 8.208], [3.455, 7.003, 14.243], [6.064, 7.751, 11.53], [3.984, 6.56, 10.356], [0.468, 4.383, 9.495], [0.984, 4.418, 7.964], [3.152, 1.186, 10.149], [3.531, 0.513, 13.535], [9.368, 2.627, 7.458], [1.188, 0.339, 14.627], [7.318, 6.586, 5.303], [1.026, 5.926, 5.707], [5.529, 4.662, 5.848], [0.85, 9.265, 19.475], [3.575, 5.776, 21.848], [6.062, 0.53, 23.608], [3.575, 9.276, 21.85], [6.397, 2.23, 19.558], [6.105, 5.776, 21.651], [0.858, 5.772, 21.672], [4.994, 4.006, 19.691], [6.061, 4.028, 23.605], [3.263, 0.522, 23.668], [4.991, 0.555, 20.035], [8.502, 7.524, 23.671], [0.817, 4.023, 23.628], [6.062, 7.533, 23.601], [8.832, 2.269, 21.856], [7.515, 0.38, 19.405], [6.358, 9.256, 19.597], [3.642, 7.584, 18.452], [4.844, 6.522, 14.953], [10.263, 4.022, 20.094], [2.58, 5.923, 18.004], [6.104, 9.283, 21.647], [2.114, 5.773, 23.251], [-0.063, 4.596, 14.946], [1.14, 5.831, 19.564], [9.031, 4.07, 18.513], [9.949, 0.521, 22.151], [9.126, 0.703, 17.948], [7.355, 9.274, 23.236], [2.234, 7.607, 19.893], [0.859, 9.274, 21.67], [2.25, 0.35, 19.706], [2.264, 4.062, 19.634], [2.114, 2.272, 23.251], [3.355, 0.605, 16.153], [9.946, 4.021, 22.154], [4.962, 7.483, 20.061], [7.355, 5.774, 23.238], [2.114, 9.273, 23.252], [8.831, 9.272, 21.854], [10.232, 7.478, 19.957], [9.516, 9.216, 18.291], [6.106, 2.272, 21.648], [1.242, 2.253, 19.632], [7.331, 7.948, 16.591], [7.533, 4.079, 19.899], [7.354, 2.27, 23.237], [3.262, 7.523, 23.667], [4.693, 4.026, 22.132], [3.613, 4.174, 17.94], [6.34, 5.782, 19.496], [0.859, 2.268, 21.669], [3.577, 2.275, 21.852], [8.944, 7.361, 17.839], [1.411, 1.871, 16.298], [10.214, 5.687, 18.092], [4.692, 7.527, 22.13], [4.694, 0.526, 22.131], [2.695, 8.142, 15.13], [0.818, 7.525, 23.628], [8.501, 4.02, 23.669], [4.959, 9.225, 18.13], [9.948, 7.524, 22.153], [5.38, 4.082, 16.566], [7.853, 2.446, 18.039], [7.674, 5.562, 17.811], [0.818, 0.525, 23.628], [8.504, 0.52, 23.67], [7.932, 3.732, 15.658], [8.832, 5.773, 21.859], [3.261, 4.025, 23.666], [10.233, 0.607, 19.934], [2.386, 5.777, 14.121], [7.072, 9.441, 15.586], [2.656, 2.184, 18.076], [-0.032, 2.502, 18.064], [6.517, 2.364, 16.289], [8.794, 4.183, 11.789], [6.396, 5.899, 16.038], [5.118, 6.176, 17.887], [8.049, 9.583, 14.137], [5.443, 1.667, 14.838], [2.238, 3.87, 16.412], [7.971, 6.187, 14.746], [7.633, 0.368, 16.537], [7.464, 7.58, 19.412], [9.999, 2.146, 15.656], [2.001, 2.661, 14.302], [5.288, 1.828, 17.895], [9.752, 6.539, 14.201], [1.748, 4.364, 14.818], [10.432, 8.514, 13.79], [-0.232, 7.571, 16.16], [1.095, 9.071, 15.788], [3.725, 0.393, 18.286]]}, "run_times": ["melt and quench of 2 cells with the learned potential PET-MAD, 64 runs (167 atoms): 2,811 to 7,148 s each on 4 vCPUs (AMD EPYC, Intel Xeon).", "r²SCAN relaxation, 128 runs (167 atoms): 130 to 963 s each on 16 vCPUs (AMD EPYC, Intel Xeon).", "HSE06 single point, 4 runs (167 atoms): 444 to 1,041 s each on 16 vCPUs (AMD EPYC, Intel Xeon)."]}